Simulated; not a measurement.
{"film": "amorphous In–Ga–Zn oxide (In:Ga:Zn = 4:1:1)", "defect": "one added F", "series": "Added F atoms in amorphous In–Ga–Zn oxide (In:Ga:Zn = 4:1:1), from site to site", "method": "Plane-wave PAW DFT in our DFT code, at the one k-point (¼, ¼, ¼) and at the film's own fixed lattice. r²SCAN found the structures, with the middle of a smooth cutoff at 330 eV in the searches and then at 540 eV. HSE06, DD-PBE0 and HISS are single points at those structures, at 510 eV. DD-PBE0 has 1/ε∞ = 0.257 of exact exchange, by the film's calculated ε∞, and HISS is a double range-separated hybrid. An even number of electrons was relaxed without spin, and then tested for a lower magnetic state in r²SCAN, but not in the hybrids. \"HSE06, relaxed\" is no single point, but has each structure converged again in HSE06. At each charge DFT relaxed starting structures about the site. Where a first round of those gave a form of the wanted sort, with an even number of electrons, a learned potential proposed more. The lowest form of that sort was taken, which needn't be the lowest in the cell. Where hops were searched, it then settled, step by step, into any lower minimum that it reaches with its charge kept, either over less than 0.2 eV or, if that minimum is no hop away, by a way no higher than its lowest hop. The film wasn't annealed about it. Only the ion F⁻ was searched, between the film's atoms or in the place of an O that it pushes out. The first starts lay within about 3.5 Å of the chosen O, and were followed wherever they relaxed to. A formation energy has the Fermi level at the same method's conduction edge, counts F from ½F₂ at rest, and has Kumagai and Oba's correction for a charge's images. The edges are from a 2×2×2 mesh through Γ. Electrons that spread over more than a quarter of the atoms are the band's, and give no value. Atoms' charges and spins, lengths and harmonic wavenumbers are r²SCAN's, the last with all but the defect's own atoms held. A free energy adds the ideal gases, those atoms' modes and an O₂'s spin states, less the chosen O's three modes for each O of the film that those atoms include or replace, and no other change in the film's vibrations or edges. To see whether the glass itself had relaxed, each of r²SCAN's forms was undone and relaxed, which can miss a gain. A form one hop away wasn't, and may include one. It's the end of a hop that was recorded, and others may end lower. In, Ga and Zn count as bonded to O, F or N within 2.65, 2.35 and 2.5 Å, and to Cl within 0.35 more. Two anions are bonded within 2.1 Å, or 2.3 with Cl. A metal's count of O leaves out an added O₂. Its bond to O is broken or made if it passes that length by 0.15 Å on both sides. Coordinates are in Å from the middle of the defect's anions, or from the O that has most of a lone hole, as are a form's distances to the chosen site and to other forms. The film's change leaves out any atom that is added or taken out, with its bonds.", "film's_making": "The film is modelled by 7 cubic, periodic and stoichiometric cells of 174 atoms, with no surface and no hydrogen of their own. A learned potential cooled each from a melt, at 10 K/ps from 1,900 to 700 K, at no pressure. 1 more of this film's cells was dropped for beginning to crystallise. r²SCAN relaxed the cells to zero pressure, though a cube keeps a shear stress of about 1 GPa, and aged them: it put a vacancy (neutral, and +2) or a proton at each O, or a hydride beside each metal atom, relaxed, undid that and relaxed again, and kept any form that was over 0.04 eV lower with no O–O or metal–metal bond. A wider search can still find lower ones. A sputtered or ALD film isn't made so, and its structure may differ.", "known_errors": "At 30 sites of ten such defects in three compositions, r²SCAN's search was repeated with up to twice the starts and other random shakes. Of their 55 forms, 51 kept their energy within 0.05 eV. The other four differed by 0.3 to 0.5 eV (20 to 35% of r²SCAN's mean gap), two each way, so a search can miss a lower form. In cells four times as large, relaxed again in r²SCAN at the lower cutoff and with no new search, 55 formation energies moved by 0.13 eV, and 39 levels by 0.12 (root mean squares; both about 9% of that gap). Those of charged added O, of two holes and of two trapped electrons moved by up to 0.5. At the same structures, 16 r²SCAN levels differed in VASP by 0.04 eV, and 47 formation energies by 0.08 (root mean squares; 3 and 6% of that gap).", "lab_check": "No energy or level of this defect in an amorphous film was compared with a measurement, so those and their trends with composition are unchecked. In crystals, the enthalpies of making ZnF₂ and GaF₃ from their metals' oxides and F₂, with O₂ given off, were compared with measured ones, at 298 K and with r²SCAN's harmonic modes. HSE06's were 2.5% off (0.05 eV for each F; a root mean square), within our bar of 0.2 eV, r²SCAN's and DD-PBE0's 3%, and HISS's 6%. HSE06's gap of amorphous InGaZnO₄ is 21% under measured ones, and DD-PBE0's and HISS's are 8 to 9% over.", "cell": {"atoms": "In48 Ga12 Zn12 O102", "side_Å": 13.17, "film's_density_g/cm³": 6.37}, "site": "cell 5, site 103, an O that was chosen at random, apart from its cell's others", "cell's_gap_eV": {"r²SCAN": 1.22, "HSE06": 2.22, "DD-PBE0": 2.98, "HISS": 3.11, "HSE06, relaxed": 2.3}, "calculated_static_permittivity_in_the_correction": 14.0, "charges": [{"charge": "−1", "starting_structures": "45", "it_is": "a fluoride ion", "its_anions": [{"atom": "F", "its_metals_(and_how_many_O_each_has)": "In at 2.09 Å (5 O), In at 2.13 Å (5 O)", "Bader_charge_e": -0.79}], "from_the_chosen_site_Å": 4.26, "film's_change": {"furthest_move": "O by 0.22 Å"}, "atoms_within_3.5_Å_xyz": "F 0.00 0.00 0.00; In 1.11 0.74 -1.61; In -1.09 0.57 1.73; O -0.26 -1.23 2.52; O 0.50 2.04 1.88; O -2.58 1.26 0.20; O -0.84 0.97 -2.61; O 0.04 -2.94 -0.19; O 0.54 -1.22 -2.64; O 0.60 2.79 -1.10; O -2.37 -1.35 -1.49; O 3.01 0.49 -0.66; In -1.58 2.39 -1.34; Ga -1.73 -2.80 -0.54; Ga -1.34 -0.81 -2.96; Zn 0.60 -2.90 1.62", "its_own_atoms'_wavenumbers_cm⁻¹": [458, 234, 167], "formation_energy_eV": {"r²SCAN": -3.49, "HSE06": -3.41, "DD-PBE0": -3.77, "HISS": -4.11, "HSE06, relaxed": -3.44}, "of_which_the_images'_correction_in_r²SCAN_eV": 0.1, "to_add_for_a_free_energy_eV": {"against": "1 bar of F₂", "100 °C": 0.32, "250 °C": 0.44}}], "note_on_the_runs": "A run of rough relaxations has up to four, with the time of all and the steps of the longest.", "run_times": ["rough r²SCAN relaxations of a search, in our DFT code, 13 runs (174 to 175 atoms): 124 to 1,446 s each on 4 vCPUs (AMD EPYC, Intel Xeon).", "relaxations with a learned potential, and not DFT (175 atoms): 6 s on one shared H100.", "r²SCAN relaxation and single point, in our DFT code (175 atoms): 187 s on 8 vCPUs (AMD EPYC).", "single points in HSE06, DD-PBE0, HISS, with the search for lower states, in our DFT code (175 atoms): 56 s on one H100.", "HSE06 relaxation and single point, in our DFT code (175 atoms): 28 s on one H100.", "r²SCAN force constants by finite differences, in our DFT code, 2 runs (174 to 175 atoms): 324 to 536 s each on 8 vCPUs (AMD EPYC, Intel Xeon).", "the molecule F₂ in each method, with its modes, in our DFT code (2 atoms): 210 s on 8 vCPUs (Intel Xeon).", "rough r²SCAN relaxations of a search, in our DFT code (174 atoms): 53 s on 8 vCPUs (AMD EPYC).", "r²SCAN relaxation and single point, in our DFT code (174 atoms): 18 s on one H200.", "single points in HSE06, DD-PBE0, HISS, with the search for lower states, in our DFT code (174 atoms): 40 s on one H200.", "HSE06 relaxation and single point, in our DFT code (174 atoms): 23 s on one H200.", "single points in r²SCAN, HSE06, DD-PBE0, HISS, with the search for lower states, in our DFT code (174 atoms): 136 s on one H200.", "single points in HSE06, with the search for lower states, in our DFT code (174 atoms): 39 s on one H200."]}